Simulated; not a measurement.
{"formula": "Zn2TaN3", "space_group": "Cmc2_1", "property": "point defect", "of": {"defect": "Zn on Ta's site"}, "method": {"name": "HSE06 supercell at one k-point, with the atoms held where r²SCAN left them after a search in PBEsol, and corrected for its size", "program": "VASP 6.6.1, with our DFT code for the band gap and the permittivities, and pydefect 0.10.1 for the correction", "known_error": "This sort of defect wasn't checked systematically, but donors' levels deeper than 0.1 eV were 0.3 eV from measured ones on average, and anion vacancies' 0.5 eV."}, "notes": ["Charges from +3 to −3 were calculated, in a supercell of 72 atoms whose images lie 9.8 Å apart. There, at one mean-value k-point, away from Γ, VASP relaxed 23 defect structures with PBEsol, and then, with r²SCAN, the best at each charge that the defect held. A relaxation stops, often at its first step in the second functional, once it is predicted to gain under 4 meV more in the first or 8 meV in the second, and that gain is counted. One that runs out of steps may have up to 50 meV left. The size correction (after Kumagai and Oba) uses a static permittivity of 11.3 to 12.6 by axis.", "This Zn has no valence electron left to give once the defect's charge is −3, so at +3 the further holes are on the host's atoms, some of which may have formed a new bond. Only the nearest neighbours are listed, so longer bonds may be left out.", "The remaining notes are on the crystal's structure and ground state.", "The gap in r²SCAN is typically 20 to 30% too narrow, by our tests."], "caution": "Some of these results are doubtful; see the notes after them.", "structure": {"cell": {"a": 9.798, "b": 5.733, "c": 5.376}, "sites": [["Zn", "8b", 0.1721, 0.1616, 0], ["Ta", "4a", 0, 0.3298, 0.4902], ["N", "4a", 0, 0.3462, 0.8588], ["N", "8b", 0.1596, 0.1699, 0.3776]], "relaxed_in": "r²SCAN", "starting_structure": "a calculated one from the Materials Project"}, "values": {"host_band_gap_eV": 3.5, "stable_charges": null, "transition_levels": [{"charges": "+3/+2", "above_valence_band_eV": 0.56, "below_conduction_band_eV": 2.94}, {"charges": "+2/-2", "above_valence_band_eV": null, "below_conduction_band_eV": null}, {"charges": "-2/-3", "above_valence_band_eV": 2.21, "below_conduction_band_eV": 1.29}]}, "ground_state": {"method": "r²SCAN", "program": "our DFT code", "energy_above_hull_meV_per_atom": 0, "magnetic_order": "none"}, "notes_on_the_results": {"notes": ["VASP then ran HSE06 on eight of the defect's structures and on the perfect cell, with the atoms held. Those are the states that were stable in r²SCAN or might become so, and the hybrid hasn't tested any other charge. The valence-band top is the perfect cell's highest level, moved by r²SCAN's step from its k-point to the true top, and the gap of 3.5 eV is HSE06's by our DFT code. These values leave out spin–orbit coupling, which narrows the ground state's gap by 0.04 eV.", "The study in r²SCAN has these doubts. The closed shell at a charge of +1 came out unstable beside a stable open one, from whose structure it wasn't started. So a lower form or spin of it may have been missed, and its energy and levels aren't settled. The closed shell at a charge of −1 came out unstable beside a stable open one, from whose structure it wasn't started. So a lower form or spin of it may have been missed, and its energy and levels aren't settled. That charge may be the lowest in mid-gap, so the energy there isn't settled. The hybrid ran only on its structures, so a level beside a charge of +1 and −1 isn't settled here either.", "As the Fermi level rises through the gap, the defect's charge seems to go from +3 to +2, then −2, then −3. (+3/+2) lies 0.56 eV above the valence-band top and 2.94 eV below the conduction-band bottom. (+2/−2) isn't settled, and came out 1.58 eV above the valence-band top and 1.91 eV below the conduction-band bottom. It takes more than one electron at once (negative U), and there the charge +1 lies 0.23 eV higher, 0 lies 0.05 eV higher and −1 lies 0.82 eV higher. (−2/−3) lies 2.21 eV above the valence-band top and 1.29 eV below the conduction-band bottom.", "Counting from the valence-band top, the study from r²SCAN's energies, in the same gap, has (+3/+2) at 0.62 eV; (+2/−2) at 1.44 eV; (−2/−3) at 2.34 eV. Not all of that study's levels are settled.", "At a charge of −3, it has 4 N at 1.95 to 2.13 Å, where Ta had 4 N at 1.91 to 1.99 Å. At a charge of −2, with one unpaired electron and 70% of the atoms' spin on two N, it has 4 N at 1.96 to 2.06 Å, where Ta had 4 N at 1.91 to 1.99 Å. At a charge of +2, with one unpaired electron and 76% of the atoms' spin on two N, it has 4 N at 1.86 to 2.21 Å, where Ta had 4 N at 1.91 to 1.99 Å, and lies 0.7 Å off the site, and 2 N atoms have moved 1.0 to 1.1 Å off their sites. At a charge of +3, it has 2 N at 1.83 to 1.86 Å, where Ta had 4 N at 1.91 to 1.99 Å (of which 2 N are now 2.27 to 2.46 Å away), and lies 0.8 Å off the site, and 2 N atoms have moved 0.9 to 1.2 Å off their sites.", "At a charge of +1, HSE06 leaves a force of 1.6 eV/Å, net of any in the perfect cell, on an atom of a localised state that misses being stable by 0.23 eV, so that state might gain up to some tenths of an eV by relaxing.", "HSE06 often makes so wide a gap too narrow, by a few tenths of an eV or, in the widest, by over 2 eV, so levels may lie further from one edge or both than is given, and one just inside the true gap may be missed."]}, "run_times": {"this_property": ["Our DFT code, r²SCAN single point (12 atoms, 72 k-points): 10 s on 4 vCPUs (AMD EPYC).", "Our DFT code, HSE06 single point with band energies (12 atoms, 64 k-points, bands at 2 k-points): 38 s on 16 vCPUs (AMD EPYC).", "Our DFT code, r²SCAN single point with band energies (12 atoms, 126 k-points, bands at 4 k-points): 13 s on 4 vCPUs (AMD EPYC).", "Our DFT code, r²SCAN DFPT Γ-point phonons, permittivity and Born charges with their ground state (12 atoms, 90 k-points, further k-points of its own for the field's response): 39 s on 16 vCPUs (Intel Xeon).", "pydefect, finite-size charge corrections, 38 runs: 2 to 3 s each on 4 vCPUs, summing to 84 s.", "Its runs, timed or not, include those on the perfect crystal, and the semilocal search for the defect's structures."]}}